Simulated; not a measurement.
{"formula": "MgGeSiO5", "space_group": "C2/c", "property": "orbital make-up of the electronic states", "method": {"name": "r²SCAN, with Löwdin's projections of the states", "program": "our DFT code", "known_error": "In our tests on 61 crystals, our DFT code and VASP agreed within 0.05 eV on a centre and 1 point on a share nine times in ten, but another choice of orbitals often changes a share by 10 to 60% of itself, and typically moves a centre by 0.1 eV, or by 0.3 for an early metal's d and 0.7 for a metal's p."}, "notes": ["Our DFT code projects the states on free atoms' orbitals, made orthogonal by Löwdin's method, and our own script averages over energy, so counts and shares are approximate.", "A shell's centre is the mean energy of the middle 80% of its filled states, over all its element's atoms, and its marks are the means around their 10% and 90% points. Its count includes its share of the bonds, so a formally empty shell has one too.", "What a shell has below the lowest energy that is counted, as in the 2s bands of N, O and F, is left out, so its count can be short.", "Energies are from the valence-band top, and states are counted down to −12 eV, or −17 for Ge 4s. A shell may have gaps between its marks, so its centre is a mean and needn't be a level. Weight in a distant band can pull a mark far out, and the centre too.", "The shares of the highest filled and the lowest empty state are means over any states that are degenerate with them. Those within 0.3 eV can differ, since a flatter band nearby can outweigh that state.", "The remaining notes are on the crystal's structure and ground state.", "The gap in r²SCAN is typically 20 to 30% too narrow, by our tests."], "caution": "Some of these results are doubtful; see the notes after them.", "values": {"filled_shells": {"Ge 4s": {"electrons_per_atom": 0.5, "centre_eV": -8.38, "lower_mark_eV": -9.6, "upper_mark_eV": -5.0}, "Ge 4p": {"electrons_per_atom": 1.0, "centre_eV": -5.35, "lower_mark_eV": -7.5, "upper_mark_eV": -2.9}, "Si 3p": {"electrons_per_atom": 0.9, "centre_eV": -4.49, "lower_mark_eV": -6.5, "upper_mark_eV": -2.4}, "O 2p": {"electrons_per_atom": 5.2, "centre_eV": -2.89, "lower_mark_eV": -6.4, "upper_mark_eV": -0.8}}, "shares_within_0.3_eV_of_the_valence_band_top_percent": {"O 2p": 98, "the rest": 1}, "shares_within_0.3_eV_of_the_conduction_band_bottom_percent": {"Ge 4s": 31, "O 2p": 8, "Si 3p": 1, "Ge 4p": 1, "the rest": 59}, "shares_of_the_highest_filled_state_percent": {"O 2p": 99, "the rest": 1}, "shares_of_the_lowest_empty_state_percent": {"Ge 4s": 31, "O 2p": 6, "the rest": 63}}, "structure": {"cell": {"a": 6.993, "b": 8.044, "c": 6.833, "beta": 117.78}, "sites": [["Mg", "4e", 0, 0.3115, 0.25], ["Ge", "4a", 0, 0, 0], ["Si", "4e", 0, 0.65, 0.25], ["O", "4e", 0, 0.0703, 0.25], ["O", "8f", 0.0257, 0.2366, 0.5658], ["O", "8f", 0.1942, 0.4872, 0.8606]], "relaxed_in": "r²SCAN", "starting_structure": "a calculated one from the Alexandria database"}, "ground_state": {"method": "r²SCAN", "program": "our DFT code", "energy_above_hull_meV_per_atom": 47, "magnetic_order": "none"}, "notes_on_the_results": {"notes": ["The rest of the states lies in shells that aren't named, such as most elements' outer s, or in no orbital, as between the atoms. At the conduction-band bottom it is so large that the named shells are a poor description. Most metals' empty p shells aren't projected on, so their neighbours' counts and shares take in part of that weight."]}, "run_times": {"this_property": ["Our DFT code, r²SCAN single point with density of states (16 atoms, 100 k-points, 1,296-point k-mesh for the density of states): 23 s on 16 vCPUs (AMD EPYC)."]}}